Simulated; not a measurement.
{"formula": "Pb4TiO6", "space_group": "Cc", "property": "Seebeck coefficient against doping and temperature", "of": {"carriers": "electrons"}, "method": {"name": "Boltzmann equation at a constant relaxation time, on HSE06's bands with spin–orbit coupling, as our own script fitted them to its levels and r²SCAN's", "program": "The DFT code and BoltzTraP2 26.3.1", "known_error": "In our only tests with gaps over 1 eV in r²SCAN, on three oxides and TiCoSb, whose gaps reach 2.2 eV, it fell short of all 14 measured coefficients, typically by a third. Our checks add no k-points between the lines that a note describes, so a value can occasionally be off by several times what they show, above all where many bands cross near an edge, as in a supercell."}, "notes": ["Each mass is that of one parabolic band with as many electrons and the same conductivity or Seebeck coefficient.", "The values without an axis are for grains of all orientations side by side. In so low a symmetry the axes are the conductivity's principal ones, which are found anew at each doping and temperature.", "While one sign of carrier conducts, the coefficient depends on how the relaxation time changes with energy, and not on its length. The second set of values has scattering in proportion to the density of states, which in doped crystals missed measurements by more, nearly always falling short, and sometimes had the wrong sign.", "The highest power factor is sought among the dopings of 10¹⁷ to 10²¹ per cm³ that give the coefficient the carriers' own sign, and leave the Fermi level within 0.5 eV of the gap.", "Doping only moves the Fermi level in the static crystal's bands, which is crude at 10²¹ per cm³. Phonon drag and polarons are left out, and whether the crystal can be so doped or so heated isn't calculated.", "The remaining notes are on the crystal's structure and ground state.", "The gap in r²SCAN is typically 20 to 30% too narrow, by our tests.", "With spin–orbit coupling a gap in r²SCAN is usually too narrow, so it needn't be nearer the real one than the gap without."], "structure": {"cell": {"a": 10.352, "b": 6.682, "c": 12.624, "beta": 106.59}, "sites": [["Pb", "4a", 0, 0.1479, 0], ["Pb", "4a", 0.0874, 0.3213, 0.3083], ["Pb", "4a", 0.2332, 0.2401, 0.6434], ["Pb", "4a", 0.3548, 0.1633, 0.9696], ["Ti", "4a", 0.3621, 0.2651, 0.2277], ["O", "4a", 0.0042, 0.3694, 0.8143], ["O", "4a", 0.073, 0.2791, 0.4838], ["O", "4a", 0.2187, 0.1066, 0.1679], ["O", "4a", 0.3084, 0.4192, 0.329], ["O", "4a", 0.3952, 0.4001, 0.1093], ["O", "4a", 0.3936, 0.1208, 0.5697]], "relaxed_in": "r²SCAN", "starting_structure": "a calculated one from the Alexandria database"}, "values": {"net_doping_per_cm3": [1e+18, 1e+19, 1e+20, 1e+21], "seebeck_coefficient_microvolt_per_K": {"300 K": [-557, -360, -175, -37], "600 K": [-642, -444, -249, -71], "900 K": [-683, -484, -287, -99]}, "seebeck_coefficient_with_scattering_by_density_of_states_microvolt_per_K": {"300 K": [-502, -305, -125, -11], "600 K": [-589, -391, -199, -36], "900 K": [-637, -439, -243, -63]}, "seebeck_coefficient_by_axis_microvolt_per_K": {"best conducting": {"300 K": [-559, -362, -178, -34], "600 K": [-642, -444, -249, -67], "900 K": [-682, -484, -286, -97]}, "second": {"300 K": [-559, -362, -178, -35], "600 K": [-641, -443, -248, -67], "900 K": [-681, -482, -285, -94]}, "third": {"300 K": [-546, -349, -164, -51], "600 K": [-640, -442, -249, -86], "900 K": [-689, -491, -295, -112]}}, "conductivity_over_relaxation_time_1e18_per_ohm_m_s": {"300 K": [0.027, 0.27, 2.6, 19], "600 K": [0.023, 0.23, 2.2, 16], "900 K": [0.019, 0.19, 1.8, 14]}, "conductivity_over_relaxation_time_by_axis_1e18_per_ohm_m_s": {"best conducting": {"300 K": [0.039, 0.39, 3.8, 28], "600 K": [0.033, 0.33, 3.2, 23], "900 K": [0.027, 0.27, 2.6, 20]}, "second": {"300 K": [0.028, 0.28, 2.7, 19], "600 K": [0.024, 0.24, 2.3, 16], "900 K": [0.019, 0.19, 1.9, 14]}, "third": {"300 K": [0.015, 0.15, 1.4, 9.3], "600 K": [0.012, 0.12, 1.1, 8.5], "900 K": [0.0098, 0.098, 0.95, 7.6]}}, "fermi_level_above_the_conduction_band_bottom_eV": {"300 K": [-0.1, -0.04, 0.03, 0.18], "600 K": [-0.27, -0.15, -0.02, 0.17], "900 K": [-0.45, -0.27, -0.09, 0.15]}, "conductivity_mass_in_electron_masses": {"300 K": [1.0, 1.0, 1.1, 1.5], "600 K": [1.2, 1.2, 1.3, 1.8], "900 K": [1.5, 1.5, 1.6, 2.1]}, "seebeck_mass_in_electron_masses": {"300 K": [1.6, 1.6, 1.7, 1.2], "600 K": [1.6, 1.6, 1.6, 1.2], "900 K": [1.4, 1.4, 1.4, 1.2]}, "highest_power_factor_over_relaxation_time_1e10_W_per_m_K2_s": {"300 K": 8.4, "600 K": 16, "900 K": 19}, "doping_at_that_power_factor_per_cm3": {"300 K": 2e+20, "600 K": 3e+20, "900 K": 3e+20}, "seebeck_coefficient_at_that_power_factor_microvolt_per_K": {"300 K": -144, "600 K": -171, "900 K": -184}, "gap_of_these_bands_eV": 3.06}, "ground_state": {"method": "r²SCAN", "program": "dft", "energy_above_hull_meV_per_atom": 101, "magnetic_order": "none"}, "notes_on_the_results": {"notes": ["The bands are r²SCAN's, corrected by a fit to HSE06's own levels at 36 k-points. Near the edges the fit misses a point that is left out of it by about 4 meV, on average.", "The bands have a gap of 3.06 eV.", "The sums count the calculated bands' states within 1.2 eV of the band edges, with BoltzTraP2's limit on the Fermi function's argument (fd._FD_XMAX) set to 60. For the second set, our script finds the mean squared velocity at each energy in bins of 0.005 meV, on up to eight randomly shifted k-meshes.", "BoltzTraP2 interpolated the bands from 1,927 k-points that symmetry leaves distinct, and misses further points near the edges by about 1 meV. The crystal's lattice planes lie up to 12.1 Å apart, so each k-point near a band edge was put on a line of 16 across the zone, at right angles to those planes. As a check, the sums were repeated with lines of half as many, and with a Fourier series that is smoother from one line to the next, each time with other random shifts. That changes the given tables of Seebeck coefficients and conductivities by 2% or less, with a coefficient's size taken as at least 86 μV/K and at most 500."]}, "run_times": {"this_property": ["r²SCAN+SOC single point with band energies, 8 runs (22 atoms, 24 k-points): from 24 s (bands at 4 k-points) to 85 s (bands at 52 k-points) on 16 vCPUs (AMD EPYC), summing to 6.8 min.", "Gaussian-process model of a hybrid's correction to the bands, 3 runs: 2 to 3 s each on 4 vCPUs (Intel Xeon), summing to 7 s.", "HSE06+SOC single point with band energies, 5 runs (22 atoms, 15 k-points, bands at 6 k-points, light settings): 2.3 to 2.7 min each on 32 vCPUs (AMD EPYC), summing to 12 min.", "r²SCAN+SOC single point with band energies, 25 runs (22 atoms, 24 k-points): from 2.1 min to 20 min (both of those: bands at 70 k-points) on 16 vCPUs (Intel Xeon), summing to 2.0 h.", "BoltzTraP2, band interpolation and Boltzmann transport, 3 runs (22 atoms): from 42 s to 1.7 min (both of those: 26 bands, 1,927 irreducible k-points) on 4 vCPUs, summing to 3.4 min.", "Together these used 40 vCPU-hours."]}}